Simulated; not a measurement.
{"formula": "Ti2FePd", "space_group": "P4/mmm", "property": "Bader charges", "method": {"name": "r²SCAN, with Bader's analysis of the density", "program": "our DFT code", "known_error": "In our tests on over 100 crystals, our DFT code's and VASP's mean charges of an element differed by 0.01 e in the median, and by about 0.3 e at most, in perchlorates, where our DFT code's match a calculation with all the electrons."}, "notes": ["A Bader charge is not an oxidation state: in a salt it's usually smaller, and in an alloy it also counts how the atoms share the space.", "Our own script averages the atoms' charges, and gives any maximum of the density on a bond between two like atoms of a non-metal or metalloid to those atoms.", "Electrons between the atoms, as in an electride, count as an atom's unless the density has a maximum there.", "The remaining notes are on the crystal's structure and ground state.", "r²SCAN can give a metal moments that are too large, or that the real one lacks, and can choose the wrong order."], "caution": "The crystal's structure or ground state is in some doubt; see the notes after the results.", "structure": {"cell": {"a": 3.027, "c": 6.366}, "sites": [["Ti", "2g", 0, 0, 0.2278], ["Fe", "1c", 0.5, 0.5, 0], ["Pd", "1d", 0.5, 0.5, 0.5]], "relaxed_in": "r²SCAN", "starting_structure": "a calculated one from the Alexandria database"}, "values": {"mean_charges_e": {"Ti": 1.28, "Fe": -1.23, "Pd": -1.33}, "mean_basin_volumes_Å3": {"Ti": 10.4, "Fe": 16.9, "Pd": 20.7}}, "ground_state": {"method": "r²SCAN", "program": "our DFT code", "energy_above_hull_meV_per_atom": 0, "magnetic_order": "antiferromagnetic"}, "notes_on_the_results": {"notes": ["The remaining notes are on the crystal's structure and ground state.", "Against the structure on which the magnetic orders were first compared, the lowest one's relaxation strains the crystal by up to 2.7%."]}, "run_times": {"this_property": ["Our DFT code, r²SCAN single point with Bader charges (8 atoms, 1,800 k-points, spin-polarised): 35 s on 16 vCPUs (AMD EPYC)."]}}